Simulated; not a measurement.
{"formula": "RaBe2N2", "space_group": "I4/mcm", "property": "electric field gradients and quadrupole couplings", "method": {"name": "r²SCAN", "program": "dft", "known_error": "In our tests on 74 crystals, 83 quadrupole couplings of various elements lay typically 10% from the measured ones, and within 25% four times in five, though small ones can be far off."}, "notes": ["The gradients are for atoms at rest. Vzz is the tensor's principal value of largest size. A coupling is the size of eQVzz/h, for the isotope's tabulated quadrupole moment Q (Stone, IAEA, INDC(NDS)-0833, 2021).", "We haven't compared a gradient at Ra with measurement, so the known error doesn't cover it.", "The values leave out spin–orbit coupling.", "The remaining notes are on the crystal's structure and ground state.", "Nearly all the compounds of Ra from which the hull is built are copies of like elements' compounds, so a missing competing phase is likelier than usual.", "The gap in r²SCAN is typically 20 to 30% too narrow, by our tests."], "values": {"sites": {"Ra": {"Vzz_1e21_V_per_m2": -51.2, "asymmetry": 0.0}, "Be": {"Vzz_1e21_V_per_m2": 1.26, "asymmetry": 0.1, "isotope": "9Be", "quadrupole_coupling_size_MHz": 1.62, "highest_NQR_line_MHz": 0.81}, "N": {"Vzz_1e21_V_per_m2": 3.48, "asymmetry": 0.5, "Vzz_axis": "along c", "isotope": "14N", "quadrupole_coupling_size_MHz": 1.72, "highest_NQR_line_MHz": 1.5}}}, "structure": {"cell": {"a": 5.671, "c": 8.864}, "sites": [["Ra", "4a", 0, 0, 0.25], ["Be", "8h", 0.1289, 0.6289, 0], ["N", "8h", 0.3346, 0.8346, 0]], "relaxed_in": "r²SCAN", "starting_structure": "a guess, made by putting other elements into another crystal's structure, with its cell estimated from like compounds, by learned potentials and a fit to DFT's volumes"}, "ground_state": {"method": "r²SCAN", "program": "dft", "energy_above_hull_meV_per_atom": 0, "magnetic_order": "none"}, "notes_on_the_results": {"notes": ["By Löwdin's projections, N's p orbital along the axis of Vzz holds 1.37 electrons, and the two across it 1.46 each on average. These counts move charge from anions to cations, so they compare only between sites with like neighbours, and to about 0.03 electron. In our tests an imbalance of under 0.2 electron followed the gradient poorly."]}, "run_times": {"this_property": ["r²SCAN single point with electric field gradients (10 atoms, 7×7×7 k-mesh): 10 s on 4 vCPUs (Intel Xeon).", "r²SCAN single point (10 atoms, 7×7×7 k-mesh): 15 s on 4 vCPUs (Intel Xeon).", "Together these used 1.7 vCPU-minutes."]}}